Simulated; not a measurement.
{"fragment": "CHCHCCH", "formula": "C4H3", "face": "Ir(211)", "about": "Part of a network of reactions for the thermal atomic layer deposition of Ir on itself. The slab was cut from the crystal at rev-vdW-DF2's lattice (a = 3.859 Å), and is 8.5 Å thick, with its lowest 50% of atoms held. It has (111) terraces three atoms wide, between (100) steps. In rev-vdW-DF2's tests of this slab with Cl, CO and an adatom, a finer k-mesh than the energies' moved an energy of adsorption by up to 0.008 eV (0.4%), a wider cell (where the site was the same) by 0.009 eV (0.5%), and more held layers by 0.02 eV (1.2%), where the percentages are of those energies' mean size.", "method": "Plane-wave PAW DFT. rev-vdW-DF2 made the structures and vibrations, from starts that learned potentials proposed, and r²SCAN+rVV10, optB88-vdW and RPBE are single points on those structures. optB88-vdW is close kin to rev-vdW-DF2, so their agreement shows little, and RPBE has no dispersion, so it binds large fragments too weakly. A star marks what is adsorbed. Each fragment is alone in its cell on a clean face, where a film that grows is crowded and rough. Energies are electronic, with no zero-point energy unless they say so. The slab is Ir72, with its lowest 36 atoms held, in a cell of 1.09 nm² by 25 Å, with a dipole correction. Its k-mesh is 2×2 shifted for structures and 3×3 shifted for energies, which are extrapolated from a Gaussian smearing of 0.2 eV. Each energy had a search for lower electronic states. rev-vdW-DF2's also tested for a magnet, and the other methods have spin only where it found one. Free molecules and solids were relaxed in rev-vdW-DF2 too, in cells and meshes of their own, and each method has one cutoff for them and the slab. Atoms count as bonded within 1.22 times the sum of their covalent radii plus 0.1 Å, and hollows of different stacking aren't told apart. Wavenumbers are with the slab held still, so by the reduced mass the stretch of a bond to one of its atoms is too low, by up to about half where that atom is much the lighter.", "search": "The learned potential PET-MAD relaxed 112 starts, which were made by docking it at random sites. It then tried 64 changes to the lowest. Another learned potential relaxed 144 more starts. DFT relaxed 5 of the proposed structures.", "known_errors": ["Against 9 binding energies of H, O and small molecules on Ru, Rh and Ir, derived from measurements, the mean absolute error was 0.33 eV (29% of the mean size) in rev-vdW-DF2, 0.49 (43%) in r²SCAN+rVV10, 0.33 (29%) in optB88-vdW and 0.29 (25%) in RPBE. In rev-vdW-DF2, all of them were too strong. RPBE's error is mostly that of NH₃ and two alkanes, which it binds too weakly or not at all. In rev-vdW-DF2, 7 differences between them of over 0.2 eV (0.61 on average) were 25% off, and 100% had the right sign. So rev-vdW-DF2 missed our pass mark (0.2 eV and 25%, with differences under 50% off and 85% right in sign). Trends between faces are barely tested. No measured case had a halogen, a precursor or a large ligand, or was on Mo or a compound.", "A random 75 early fragments were searched again, about three times as hard and from another seed. In rev-vdW-DF2 that found a state over 0.1 eV lower (3% of a mean formation energy) in 6 of them, by at most 0.8 eV. The larger ones among them had had about 50 to 65 starts on PET-MAD, where later ones have 112."], "first_starts_that_became_something_else_on_PET-MAD": {"CHCCCH* + H*": 2, "cyclo[CCH(CH)CH]*": 1, "cyclo[C(CH)CHCH]*": 1}, "formation_energy_eV": {"reaction": "4 CH4(g) → CHCHCCH* + 6.5 H2(g)", "rev-vdW-DF2": 3.21, "r²SCAN+rVV10": 3.42, "optB88-vdW": 3.43, "RPBE": 4.87, "range": "1.66 eV, 44% of their mean size (0.22 eV without RPBE)", "signs": "agree"}, "in_rev-vdW-DF2": {"bonded": "C to 2 Ir (×3); C to 1 Ir", "bonds_to_the_slab_Å": {"C1–Ir(s)": [2.12, 2.12], "C3–Ir(s)": [2.03, 2.12], "C4–Ir(s)": [2.3], "C6–Ir(s)": [2.1, 2.1]}, "own_bonds_Å": {"C1–H2": 1.1, "C1–C3": 1.47, "C3–C4": 1.43, "C4–H5": 1.1, "C4–C6": 1.48, "C6–H7": 1.1}, "bader_charge_e": -0.53, "bader_charges_e": {"C1": -0.21, "H2": 0.07, "C3": -0.23, "C4": -0.06, "H5": 0.06, "C6": -0.22, "H7": 0.06}, "work_function_eV": {"clean": 5.53, "with_it": 5.02}, "d_band_centre_of_the_bonded_atoms_when_clean_eV": -2.06, "largest_move_of_a_slab_atom_Å": 0.26, "wavenumbers_cm-1": "233 299 370 388 457 493 538 596 607 774 785 857 942 1035 1075 1162 1200 1352 2971 2984 3009", "poses_and_their_eV_above_it_on_the_structures_mesh": [["C to 2 Ir (×3); C to 1 Ir", 0.0], ["C to 2 Ir (×3); C to 1 Ir", 0.07], ["C to 2 Ir (×3); C to 1 Ir", 0.12], ["C to 2 Ir (×2); C to 1 Ir", 0.4]], "structure_Å": "C1 0.00 0.00 0.69; H2 0.61 0.05 1.60; C3 -1.10 0.95 0.49; C4 -2.14 1.47 1.32; H5 -2.13 1.26 2.40; C6 -3.12 2.48 0.86; H7 -3.44 3.19 1.63; Ir(s) 0.98 -0.15 -1.18; Ir(s) -0.48 -1.96 0.03; Ir(s) -1.07 1.58 -1.44; Ir(s) -2.70 -0.37 0.06; Ir(s) -3.18 3.23 -1.10; Ir(s) -4.72 1.43 0.01"}, "run_times": ["a search for a fragment's poses with the learned potential PET-MAD (79 atoms): 478 s on 16 vCPUs (AMD EPYC).", "relaxations with a learned potential, and not DFT (79 atoms): 17 s on one shared H100.", "rev-vdW-DF2 relaxation of a slab, 6 runs (72 to 79 atoms): 37 to 362 s each on 16 vCPUs (AMD EPYC, Intel Xeon).", "rev-vdW-DF2 single point on a slab, with a search for lower electronic states, 3 runs (72 to 79 atoms): 23 to 471 s each on 16 vCPUs (AMD EPYC, Intel Xeon).", "r²SCAN+rVV10 single point on a slab, with a search for lower electronic states, 2 runs (72 to 79 atoms): 120 to 140 s each on 16 vCPUs (AMD EPYC).", "optB88-vdW single point on a slab, with a search for lower electronic states, 2 runs (72 to 79 atoms): 48 to 53 s each on 16 vCPUs (AMD EPYC).", "RPBE single point on a slab, with a search for lower electronic states, 2 runs (72 to 79 atoms): 37 to 55 s each on 16 vCPUs (AMD EPYC).", "rev-vdW-DF2 force constants of an adsorbate by finite differences in the DFT code, 2 runs (79 atoms): 602 to 617 s each on 16 vCPUs (Intel Xeon)."]}